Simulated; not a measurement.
{"formula": "Zr2V3Ge4", "space_group": "P2_1/c", "property": "electric field gradients and quadrupole couplings", "method": {"name": "r²SCAN", "program": "dft", "known_error": "In our tests on 74 crystals, none a known magnet or with a U, 83 quadrupole couplings lay typically 10% from the measured ones, but small ones can be far off, and in four salts with nearly degenerate d orbitals Fe's Mössbauer splittings were mostly 1.6 to 3 times too large."}, "notes": ["The gradients are for atoms at rest. Vzz is the tensor's principal value of largest size. A coupling is the size of eQVzz/h, for the isotope's tabulated quadrupole moment Q (Stone, IAEA, INDC(NDS)-0833, 2021). A site's number counts its element's sites in the structure's order.", "The gradients are those of the magnetic state, whose order, uneven filling of the orbitals or slight distortion can give a site a gradient or an asymmetry that the structure's symmetry forbids. Where it makes a site's atoms differ, the largest is given. An NQR line leaves out the hyperfine field of that order, which would split it."], "caution": "Some of these results are doubtful; see the notes after them.", "structure": {"cell": {"a": 6.753, "b": 6.754, "c": 6.658, "beta": 109.81}, "sites": [["Zr", "4e", 0.3116, 0.1721, 0.4457], ["V", "2a", 0, 0, 0], ["V", "4e", 0.2486, 0.6651, 0.2542], ["Ge", "4e", 0.0005, 0.6335, 0.8645], ["Ge", "4e", 0.4157, 0.5443, 0.6486]], "relaxed_in": "r²SCAN", "starting_structure": "a calculated one from the Alexandria database"}, "values": {"sites": {"Zr": {"Vzz_1e21_V_per_m2": -1.62, "asymmetry": 0.86, "isotope": "91Zr", "quadrupole_coupling_size_MHz": 6.9, "highest_NQR_line_MHz": 1.87}, "V1": {"Vzz_1e21_V_per_m2": -0.8, "asymmetry": 0.86, "Vzz_axis": "at 21° to its shortest bond (to Ge)", "isotope": "51V", "quadrupole_coupling_size_MHz": 1.01, "highest_NQR_line_MHz": 0.198}, "V2": {"Vzz_1e21_V_per_m2": 1.76, "asymmetry": 0.62, "Vzz_axis": "at 53° to its shortest bond (to Ge)", "isotope": "51V", "quadrupole_coupling_size_MHz": 2.21, "highest_NQR_line_MHz": 0.455}, "Ge1": {"Vzz_1e21_V_per_m2": 6.5, "asymmetry": 0.38, "isotope": "73Ge", "quadrupole_coupling_size_MHz": 30.8, "highest_NQR_line_MHz": 5.07}, "Ge2": {"Vzz_1e21_V_per_m2": 6.35, "asymmetry": 0.62, "isotope": "73Ge", "quadrupole_coupling_size_MHz": 30.1, "highest_NQR_line_MHz": 4.86}}}, "ground_state": {"method": "r²SCAN", "program": "dft", "energy_above_hull_meV_per_atom": 0, "magnetic_order": "ferrimagnetic", "kind_of_order_is_decided_in_this_method": false}, "notes_on_the_results": {"notes": ["By Löwdin's projections, V1's d orbitals hold 3.99 electrons, and dxy + dx²−y² − (dxz + dyz)/2 − dz² is −0.01, with z along the axis of Vzz; V2's d orbitals hold 4.05 electrons, and dxy + dx²−y² − (dxz + dyz)/2 − dz² is +0.06, with z along the axis of Vzz. These counts move charge from anions to cations, so they compare only between sites with like neighbours, and to about 0.03 electron. A positive imbalance makes Vzz more positive, but uneven p orbitals, which aren't counted, often outweigh it.", "At Zr, Ge1 and Ge2, a coarser mesh of k-points may change the gradient by up to a quarter, or by 0.04 × 10²¹ V/m² where it is small.", "Where the asymmetry is near 1, Vzz's sign and axis say little.", "The remaining notes are on the crystal's structure and ground state.", "The magnetic order is undecided, since the lowest states are too close to rank with confidence. DFT often gives a metal weak moments that the real one lacks, so this one's may not be real."]}, "run_times": {"this_property": ["r²SCAN single point with electric field gradients, 2 runs (18 atoms, spin-polarised): 2.1 min (650 k-points) and 2.8 min (336 k-points) on 16 vCPUs.", "r²SCAN single point (18 atoms, 336 k-points, spin-polarised): 2.6 min on 16 vCPUs (Intel Xeon).", "Together these used 2.0 vCPU-hours."]}}